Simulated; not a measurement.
{"material": "amorphous SiO₂/largely crystalline HfO₂ with an oxide layer of 50% V and 50% Y", "family": "dipole layers between amorphous silica and largely crystalline hafnia", "design": {"dopant": "V", "codopant": "Y", "share": 50}, "added_cations_1e14_per_cm2": {"V": 3.63, "Y": 3.63}, "method": "Learned potentials made this structure. NEP89 quenched the two films, and PET-MAD relaxed them, and then, with every mass set to 25 u, melted the middle of the stack at 5000 K, held it at 3200 K for 4.5 ps, cooled it to 1400 K in 9 ps and then to 100 K, and relaxed it. r²SCAN at 500 eV (PAW, Γ point, dipole correction) then relaxed it for up to 12 steps, towards 0.12 eV/Å. Atoms tagged 0 stayed where the potentials put them, and those tagged 2 moved as one body. The undoped stacks' and crystalline oxides' values were calculated beforehand in the DFT code, with the same PAW files. A threshold shift is the vacuum step of a blank, which is the same stack with a layer of HfO₂, less this stack's.", "check_against_measurements": "This method missed its check: for six elements, differences between mean shifts were 0.32 V off, where 0.25 was allowed and predicting no change gives 0.44. That supports a large change's direction, and not its size. The other quantities are unchecked. No measured shift was compared for V. Measured with Y alone, in other stacks: −0.14 V for 0.1 nm of its oxide, and −0.22 V for 0.7 nm (Zheng et al., IEEE Transactions on Electron Devices, 2022).", "limits": "There is no silicon channel, gate metal or fixed charge, and the layer was put at the interface by hand. The potentials have no explicit long-range electrostatics. PET-MAD's energies favour large dipoles more than r²SCAN's do, so it probably exaggerates differences between layers. The slab's free faces can set its gap. The melt's height is fixed by an assumed volume for each oxide, which the added thickness mostly repeats.", "note": "This is one small glass. Its step scatters from glass to glass by 0.6 to 1.2 V, depending on the layer, so only the mean of many is a prediction. A state's shares are as the DFT code divides it among the atoms, and another division would give other shares.", "zero_of_the_shifts": "The blank only adds HfO₂ to HfO₂, which should shift nothing, yet its vacuum step lies 0.26 ± 0.05 V from that of the stack with no layer, for an unknown cause. So the zero of these shifts is unsure by about that much, and those from the blank were mostly more negative than the measured ones. This layer's mean shift is negative from the blank and positive from the stack with no layer, so the calculation doesn't show which way it moves a threshold.", "threshold_shift_of_all_cells_V": {"mean": -0.261, "standard_error": 0.068, "cells": 127, "mean_from_the_stack_with_no_layer": 0.007}, "r2SCAN": {"vacuum_step_hafnia_less_silica_eV": -1.54, "slab_gap_eV": 1.333, "highest_filled_state_shares": {"O": 0.95, "Si": 0.04, "Hf": 0.0, "Y": 0.01, "V": 0.0}, "lowest_empty_state_shares": {"O": 0.25, "Si": 0.0, "Hf": 0.03, "Y": 0.0, "V": 0.72}, "threshold_shift_V": -0.044, "largest_force_left_eV_per_angstrom": 0.121, "dopants": {"V": {"effective_coordination_number": 4.01, "oxygen_bond_angstrom": 1.738, "share_of_its_oxygens_on_Si": 0.0, "share_of_its_oxygens_on_Hf": 0.75}, "Y": {"effective_coordination_number": 4.64, "oxygen_bond_angstrom": 2.234, "share_of_its_oxygens_on_Si": 0.47, "share_of_its_oxygens_on_Hf": 0.41}}, "Si_O_Si_bridges": 44, "oxygens_on_one_Si": 8, "O_O_bonds": 0}, "structure_from_the_learned_potentials": {"cell_angstrom": [10.5, 10.5, 30.0], "elements": "O O Si O O O O Si O O O Si O O O Si O Si Si O O O O O O O Si O Si Si O O O Si O O Si O Si O Si O O O O Si O O Si O Si O O O O Si O O Si O O Si Si O O Si Si O Si Si O O O Hf O Hf O Hf Hf Hf Hf Hf O O O O O Hf O O O O O O O Hf O Hf O Hf O Hf O O Hf O Hf O Hf O O O Hf O O O O Hf O O O O O Hf O Hf Hf O O O Hf O Hf O O O O Hf O Hf O O O O Y Y O O O O O V O Y O O O O V O O O O O O V Y V", "tags": "011101100111100111110100110110010101000001100110000011000111101100001101111222121222221211121211222122211122121111222122121211211211111122222121111111111111111111111111", "positions_angstrom": [[8.967, 6.445, 8.437], [0.476, 1.457, 13.74], [2.066, 4.754, 11.943], [4.882, 6.791, 10.01], [9.405, 0.626, 8.323], [9.368, 7.244, 19.752], [9.445, 4.674, 10.559], [9.169, 3.607, 6.568], [5.308, 5.463, 5.609], [2.614, 6.171, 11.388], [8.128, 0.848, 13.026], [9.958, 6.646, 16.372], [0.91, 5.061, 12.984], [7.286, 8.563, 8.2], [1.901, 3.538, 7.85], [9.963, 5.659, 13.359], [8.088, 0.104, 10.425], [2.055, 4.385, 9.203], [9.564, 10.372, 9.747], [2.792, 9.466, 9.94], [4.008, 9.13, 7.689], [3.662, 4.649, 9.288], [6.119, 5.39, 8.041], [0.86, 5.498, 9.11], [3.472, 0.701, 11.613], [7.837, 2.709, 11.252], [3.455, 10.267, 8.685], [5.693, 3.253, 13.571], [2.948, 9.564, 11.565], [6.698, 5.622, 6.49], [3.082, 10.198, 5.527], [0.075, 0.31, 10.874], [2.336, 0.606, 7.861], [7.737, 6.853, 11.95], [7.866, 4.524, 6.143], [9.071, 9.205, 14.913], [9.377, 0.523, 6.696], [7.292, 7.122, 6.134], [1.704, 3.716, 6.247], [3.676, 7.601, 5.394], [1.979, 0.696, 6.266], [1.785, 9.554, 12.632], [6.984, 7.551, 13.158], [3.804, 6.419, 7.574], [4.608, 0.813, 9.208], [4.799, 3.95, 12.463], [5.99, 0.815, 11.532], [8.884, 2.026, 6.243], [8.414, 7.812, 9.111], [9.402, 3.874, 8.153], [4.685, 5.792, 8.765], [0.396, 0.261, 6.118], [3.844, 0.293, 14.167], [9.015, 4.3, 13.176], [2.661, 4.949, 5.684], [9.754, 5.168, 9.058], [0.123, 4.007, 5.885], [1.749, 3.752, 10.695], [7.568, 1.116, 11.542], [4.86, 5.598, 12.339], [7.676, 7.586, 10.526], [7.172, 8.71, 6.566], [8.37, 4.16, 11.648], [4.755, 3.007, 11.078], [8.358, 9.813, 6.197], [4.127, 9.036, 6.073], [3.829, 6.07, 5.991], [2.122, 2.226, 5.69], [4.136, 6.781, 11.456], [4.714, 1.395, 10.768], [5.762, 9.239, 5.9], [9.683, 8.778, 9.356], [8.327, 6.53, 16.527], [9.072, 5.331, 20.333], [8.695, 4.452, 18.545], [3.871, 9.337, 23.072], [0.369, 5.456, 24.551], [2.118, 1.5, 24.175], [2.277, 5.31, 20.361], [7.366, 4.093, 23.082], [5.554, 5.177, 20.328], [2.119, 6.752, 24.18], [9.109, 5.503, 22.6], [7.371, 7.901, 24.606], [9.107, 0.252, 22.588], [0.369, 7.898, 24.602], [3.702, 9.528, 20.985], [0.368, 4.09, 23.077], [7.513, 9.485, 20.856], [9.471, 9.601, 18.931], [4.007, 1.498, 20.395], [5.622, 8.222, 22.791], [5.516, 9.244, 19.148], [2.118, 5.502, 22.596], [0.397, 1.376, 20.738], [7.577, 8.407, 19.129], [7.366, 2.648, 24.604], [7.368, 9.339, 23.072], [9.115, 2.976, 22.788], [9.249, 2.833, 17.252], [9.118, 8.222, 22.788], [0.368, 9.338, 23.073], [7.363, 0.206, 24.546], [1.533, 7.141, 19.689], [7.038, 5.113, 17.468], [1.902, 9.531, 19.05], [9.114, 1.502, 24.174], [5.617, 2.976, 22.79], [9.046, 0.66, 20.399], [5.62, 5.505, 22.598], [8.78, 1.271, 16.021], [7.552, 3.596, 16.262], [9.437, 9.949, 16.703], [6.862, 6.532, 19.237], [3.87, 0.203, 24.545], [2.12, 2.973, 22.785], [0.369, 2.646, 24.597], [5.614, 0.4, 20.521], [5.616, 0.253, 22.586], [3.869, 7.897, 24.602], [7.37, 4.476, 20.99], [2.119, 8.223, 22.788], [4.049, 6.641, 20.196], [5.62, 6.752, 24.184], [7.619, 9.086, 17.261], [1.967, 4.343, 16.741], [5.616, 1.499, 24.175], [0.284, 5.374, 16.936], [3.861, 4.229, 20.99], [0.36, 0.205, 24.544], [3.666, 8.37, 19.341], [7.238, 5.306, 11.646], [2.203, 0.642, 20.44], [3.561, 7.52, 17.448], [5.753, 6.308, 16.275], [3.105, 5.649, 15.556], [7.365, 5.456, 24.562], [9.117, 6.753, 24.184], [3.865, 2.645, 24.604], [3.869, 4.089, 23.078], [2.116, 0.25, 22.592], [9.354, 6.77, 12.346], [3.868, 5.455, 24.554], [0.377, 4.595, 20.815], [10.204, 10.216, 12.988], [7.17, 8.163, 15.192], [10.459, 8.023, 17.071], [2.196, 1.623, 18.521], [0.32, 9.219, 20.976], [3.641, 0.138, 16.811], [6.158, 0.046, 15.39], [4.519, 10.094, 15.453], [0.909, 0.17, 16.506], [2.408, 1.777, 13.502], [5.606, 4.34, 18.568], [9.171, 1.564, 18.63], [0.673, 2.786, 16.815], [3.138, 3.87, 12.852], [4.168, 6.877, 16.048], [4.017, 8.328, 11.935], [10.139, 6.427, 14.75], [4.574, 8.312, 15.075], [2.818, 2.537, 15.783], [2.509, 4.597, 18.543], [7.205, 1.511, 20.423], [0.395, 8.468, 19.493], [7.17, 1.982, 14.669], [2.068, 1.319, 16.91]]}, "structure_after_r2SCAN": {"cell_angstrom": [10.5, 10.5, 30.0], "elements": "O O Si O O O O Si O O O Si O O O Si O Si Si O O O O O O O Si O Si Si O O O Si O O Si O Si O Si O O O O Si O O Si O Si O O O O Si O O Si O O Si Si O O Si Si O Si Si O O O Hf O Hf O Hf Hf Hf Hf Hf O O O O O Hf O O O O O O O Hf O Hf O Hf O Hf O O Hf O Hf O Hf O O O Hf O O O O Hf O O O O O Hf O Hf Hf O O O Hf O Hf O O O O Hf O Hf O O O O Y Y O O O O O V O Y O O O O V O O O O O O V Y V", "tags": "011101100111100111110100110110010101000001100110000011000111101100001101111222121222221211121211222122211122121111222122121211211211111122222121111111111111111111111111", "positions_angstrom": [[8.967, 6.445, 8.437], [0.617, 1.471, 13.838], [2.018, 4.631, 12.002], [4.862, 6.733, 10.062], [9.405, 0.626, 8.323], [9.633, 6.492, 19.636], [9.444, 4.636, 10.542], [9.169, 3.607, 6.568], [5.308, 5.463, 5.609], [2.584, 6.058, 11.477], [8.173, 0.775, 12.942], [10.081, 6.196, 16.464], [0.884, 4.982, 13.088], [7.286, 8.563, 8.2], [1.901, 3.538, 7.85], [9.868, 5.454, 13.37], [8.007, 0.026, 10.321], [2.045, 4.375, 9.214], [9.531, 10.347, 9.74], [2.785, 9.448, 9.932], [4.008, 9.13, 7.689], [3.65, 4.649, 9.293], [6.119, 5.39, 8.041], [0.86, 5.498, 9.11], [3.519, 0.642, 11.583], [7.824, 2.613, 11.115], [3.455, 10.267, 8.685], [5.645, 3.082, 13.587], [2.967, 9.522, 11.552], [6.698, 5.622, 6.49], [3.082, 10.198, 5.527], [-0.04, 0.286, 10.938], [2.336, 0.606, 7.861], [7.721, 6.744, 11.913], [7.866, 4.524, 6.143], [9.301, 8.903, 14.9], [9.377, 0.523, 6.696], [7.292, 7.122, 6.134], [1.704, 3.716, 6.247], [3.676, 7.601, 5.394], [1.979, 0.696, 6.266], [1.832, 9.644, 12.657], [6.94, 7.431, 13.104], [3.804, 6.419, 7.574], [4.608, 0.813, 9.208], [4.767, 3.84, 12.498], [5.992, 0.767, 11.557], [8.884, 2.026, 6.243], [8.414, 7.812, 9.111], [9.402, 3.874, 8.153], [4.685, 5.792, 8.765], [0.396, 0.261, 6.118], [4.104, -0.049, 14.03], [8.971, 4.103, 13.083], [2.661, 4.949, 5.684], [9.754, 5.168, 9.058], [0.123, 4.007, 5.885], [1.708, 3.712, 10.691], [7.573, 1.038, 11.467], [4.83, 5.49, 12.396], [7.703, 7.537, 10.526], [7.172, 8.71, 6.566], [8.337, 4.055, 11.556], [4.766, 2.967, 11.072], [8.358, 9.813, 6.197], [4.127, 9.036, 6.073], [3.829, 6.07, 5.991], [2.122, 2.226, 5.69], [4.101, 6.677, 11.503], [4.744, 1.363, 10.759], [5.762, 9.239, 5.9], [9.693, 8.765, 9.341], [8.544, 6.19, 17.046], [9.295, 4.604, 20.246], [8.9, 3.759, 18.448], [4.103, 8.491, 22.92], [0.601, 4.61, 24.4], [2.35, 0.654, 24.024], [2.513, 4.515, 20.224], [7.598, 3.247, 22.93], [5.783, 4.375, 20.222], [2.351, 5.907, 24.028], [9.341, 4.657, 22.448], [7.603, 7.055, 24.455], [9.339, -0.594, 22.437], [0.601, 7.053, 24.451], [3.938, 8.702, 20.856], [0.6, 3.244, 22.926], [7.732, 8.659, 20.707], [9.689, 8.881, 18.88], [4.24, 0.638, 20.255], [5.854, 7.377, 22.639], [5.748, 8.422, 18.996], [2.35, 4.656, 22.445], [0.612, 0.626, 20.584], [7.875, 7.63, 18.932], [7.598, 1.802, 24.453], [7.6, 8.493, 22.92], [9.347, 2.131, 22.636], [9.45, 2.258, 17.12], [9.35, 7.377, 22.636], [0.6, 8.492, 22.922], [7.595, -0.64, 24.394], [1.76, 6.359, 19.515], [7.225, 4.556, 17.41], [2.195, 8.761, 18.857], [9.346, 0.656, 24.022], [5.849, 2.13, 22.639], [9.282, -0.106, 20.261], [5.852, 4.659, 22.447], [8.889, 0.834, 15.823], [7.818, 3.188, 16.104], [9.579, 9.614, 16.767], [7.054, 5.791, 19.262], [4.102, -0.643, 24.393], [2.352, 2.127, 22.634], [0.601, 1.8, 24.446], [5.864, -0.442, 20.36], [5.848, -0.593, 22.435], [4.101, 7.052, 24.451], [7.602, 3.65, 20.853], [2.351, 7.377, 22.636], [4.253, 5.834, 20.121], [5.852, 5.906, 24.033], [7.808, 8.677, 17.202], [2.182, 3.832, 16.561], [5.849, 0.653, 24.023], [0.49, 4.887, 16.669], [4.075, 3.398, 20.83], [0.593, -0.641, 24.393], [3.937, 7.554, 19.23], [7.207, 5.208, 11.577], [2.416, -0.179, 20.317], [3.855, 6.78, 17.329], [6.085, 5.789, 16.088], [3.4, 5.086, 15.362], [7.598, 4.61, 24.41], [9.35, 5.907, 24.032], [4.098, 1.799, 24.453], [4.101, 3.244, 22.927], [2.348, -0.596, 22.44], [9.316, 6.616, 12.384], [4.101, 4.609, 24.402], [0.596, 3.823, 20.656], [10.238, 10.262, 13.109], [7.491, 7.792, 15.129], [10.752, 7.53, 17.105], [2.379, 0.936, 18.49], [0.653, 8.447, 20.8], [3.832, -0.331, 16.651], [6.35, -0.445, 15.303], [4.7, 9.627, 15.29], [1.106, -0.322, 16.392], [2.574, 1.511, 13.528], [5.825, 3.642, 18.403], [9.403, 0.742, 18.327], [0.903, 2.28, 16.858], [3.1, 3.701, 12.858], [4.462, 6.309, 15.861], [3.947, 8.238, 11.948], [9.696, 6.112, 14.844], [4.685, 7.826, 14.989], [3.033, 2.075, 15.751], [2.752, 3.968, 18.353], [7.442, 0.705, 20.245], [0.703, 7.712, 19.265], [7.127, 1.649, 14.641], [2.26, 0.797, 16.863]]}, "run_times": ["melt and quench of 2 cells with the learned potential PET-MAD, 64 runs (168 atoms): 2,280 to 5,525 s each on 4 vCPUs (AMD EPYC, Intel Xeon).", "r²SCAN relaxation, 128 runs (168 atoms): 89 to 735 s each on 16 vCPUs (AMD EPYC, Intel Xeon).", "HSE06 single point, 4 runs (168 atoms): 454 to 712 s each on 16 vCPUs (AMD EPYC)."]}